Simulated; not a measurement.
{"formula": "AgTa2F12", "space_group": "P-1", "property": "Bader charges", "method": {"name": "r²SCAN+rVV10, with Bader's analysis of the density", "program": "our DFT code", "known_error": "In our tests on over 100 crystals, our DFT code's and VASP's mean charges of an element differed by 0.01 e in the median, and by about 0.3 e at most, in perchlorates, where our DFT code's match a calculation with all the electrons."}, "notes": ["Sites are numbered by element in the order of the structure's list, and are given only where an element's atoms differ by 0.05 e or more.", "A Bader charge is not an oxidation state: in a salt it's usually smaller, and in an alloy it also counts how the atoms share the space.", "Our own script averages the atoms' charges, and gives any maximum of the density on a bond between two like atoms of a non-metal or metalloid to those atoms.", "The values leave out spin–orbit coupling.", "The remaining notes are on the crystal's structure and ground state.", "Without a U, the gap in r²SCAN+rVV10 of a compound with moments on an open d shell can be several times too narrow.", "r²SCAN+rVV10 can choose the wrong magnetic order, or give one to a crystal that really has none."], "caution": "The crystal's structure or ground state is in some doubt; see the notes after the results.", "structure": {"cell": {"a": 4.975, "b": 5.417, "c": 8.782, "alpha": 76.56, "beta": 88.6, "gamma": 65.63}, "sites": [["Ag", "1a", 0, 0, 0], ["Ta", "2i", 0.2335, 0.5262, 0.7218], ["F", "2i", 0.1669, 0.2461, 0.2743], ["F", "2i", 0.1994, 0.2797, 0.9252], ["F", "2i", 0.1799, 0.2804, 0.6237], ["F", "2i", 0.2893, 0.7417, 0.8662], ["F", "2i", 0.2972, 0.7503, 0.545], ["F", "2i", 0.3525, 0.6907, 0.2242]], "relaxed_in": "r²SCAN+rVV10", "starting_structure": "a measured one from the Crystallography Open Database"}, "values": {"mean_charges_e": {"Ag": 1.37, "Ta": 3.28, "F": -0.66}, "charges_of_unlike_sites_e": {"F1": -0.65, "F2": -0.69, "F3": -0.64, "F4": -0.67, "F5": -0.63, "F6": -0.69}, "mean_basin_volumes_Å3": {"Ag": 14.9, "Ta": 8.8, "F": 14.7}}, "ground_state": {"method": "r²SCAN+rVV10", "program": "our DFT code", "energy_above_hull_meV_per_atom": 0, "magnetic_order": "ferromagnetic", "kind_of_order_is_decided_in_this_method": false}, "notes_on_the_results": {"notes": ["The remaining notes are on the crystal's structure and ground state.", "Its volume ends 6% smaller than in the measured structure from which it began. The calculation leaves out thermal and zero-point expansion.", "The magnetic order is undecided, since the lowest states are too close to rank with confidence."]}, "run_times": {"this_property": ["Our DFT code, r²SCAN+rVV10 single point with Bader charges (15 atoms, 216 k-points, spin-polarised): 81 s on 16 vCPUs (AMD EPYC)."]}}